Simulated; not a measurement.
{"formula": "C9H12N6O5", "space_group": "P-1", "property": "effective masses", "method": {"name": "r²SCAN+rVV10 without spin–orbit coupling or phonons, as the bare bands' conductivity masses, averaged over each edge's carriers at 300 K", "program": "The DFT code and BoltzTraP2 26.3.1"}, "notes": ["A carrier's mass is the harmonic mean over directions.", "The distance to the next band is the least at one k-point, among the states within 0.1 eV of the edge.", "A density-of-states mass gives the effective density of states at 300 K, and can lie under the conductivity mass where a band isn't parabolic.", "Values are capped at 50 mₑ. A heavier mass is only rough, and the interpolation's noise can make it far too light.", "Coordinates of k are in the reciprocal axes of the conventional cell.", "The remaining notes are on the crystal's structure and ground state.", "In a crystal of molecules, the gap in r²SCAN+rVV10 was typically 35 to 45% narrower than by G₀W₀ in our tests."], "values": {"electron_mass_mₑ": 7.5, "electron_masses_by_direction_mₑ": {"at 16° from [1−10]": 3.3, "at 15° from [110]": 15, "at 13° from the normal to the ab plane": 33}, "electron_density_of_states_mass_mₑ": 6.6, "effective_density_of_conduction_states_at_300_K_per_cm3": 4.3e+20, "conduction_bottom_at": "zone-boundary point k = (0, 0.5, 0.5)", "distance_to_the_next_conduction_band_eV": 0.01, "hole_mass_mₑ": "over 50", "hole_masses_by_direction_mₑ": {"at 19° from a": 28, "at 20° from c": "over 50", "at 8° from the normal to the ac plane": "over 50"}, "hole_density_of_states_mass_mₑ": 22, "effective_density_of_valence_states_at_300_K_per_cm3": 2.6e+21, "valence_top_at": "zone-boundary point k = (0.5, 0.5, 0.5)", "distance_to_the_next_valence_band_eV": 0.01}, "structure": {"cell": {"a": 7.41, "b": 8.112, "c": 9.557, "alpha": 80.31, "beta": 89.08, "gamma": 75.64}, "sites": [["C", "2i", 0.0052, 0.2666, 0.0059], ["C", "2i", 0.0793, 0.8594, 0.1722], ["C", "2i", 0.1565, 0.0215, 0.6649], ["C", "2i", 0.1828, 0.6976, 0.9448], ["C", "2i", 0.1887, 0.1582, 0.5436], ["C", "2i", 0.2304, 0.4416, 0.4643], ["C", "2i", 0.3212, 0.7574, 0.0143], ["C", "2i", 0.3964, 0.8926, 0.2091], ["C", "2i", 0.4148, 0.3904, 0.3918], ["H", "2i", 0.0993, 0.3657, 0.1594], ["H", "2i", 0.1246, 0.9862, 0.334], ["H", "2i", 0.1176, 0.4731, 0.3847], ["H", "2i", 0.18, 0.9002, 0.6248], ["H", "2i", 0.1998, 0.3299, 0.6782], ["H", "2i", 0.2296, 0.5564, 0.5101], ["H", "2i", 0.2548, 0.0058, 0.7526], ["H", "2i", 0.2698, 0.2869, 0.038], ["H", "2i", 0.355, 0.0312, 0.2089], ["H", "2i", 0.4102, 0.8231, 0.3181], ["H", "2i", 0.4642, 0.5673, 0.7855], ["H", "2i", 0.472, 0.1394, 0.8439], ["O", "2i", 0.1398, 0.5507, 0.773], ["O", "2i", 0.1958, 0.1345, 0.419], ["O", "2i", 0.408, 0.4698, 0.2591], ["O", "2i", 0.447, 0.7094, 0.5486], ["O", "2i", 0.4825, 0.7393, 0.9759], ["N", "2i", 0.0328, 0.9362, 0.285], ["N", "2i", 0.051, 0.19, 0.8921], ["N", "2i", 0.1369, 0.3087, 0.073], ["N", "2i", 0.2059, 0.3072, 0.5768], ["N", "2i", 0.2484, 0.6087, 0.841], ["N", "2i", 0.2599, 0.84, 0.1289]], "relaxed_in": "r²SCAN+rVV10", "starting_structure": "a measured one from the Crystallography Open Database"}, "ground_state": {"method": "r²SCAN+rVV10", "program": "dft", "energy_above_hull_meV_per_atom": 204, "magnetic_order": "none"}, "notes_on_the_results": {"notes": ["Holes, whose edge lies at the zone-boundary point k = (0.5, 0.5, 0.5): 28.4 mₑ at 19° from a, 94 at 20° from c and 1100 at 8° from the normal to the ac plane, with a harmonic mean of 64. Their density-of-states mass, with all bands and valleys, is 22.2 mₑ. At the edge's own wavevector, the next band lies 0.01 eV lower. Among the states within 0.1 eV of the edge, that vertical distance is no smaller."], "on_the_method": {"known_error": "We have no test on crystals of molecules or on bands as narrow as its electrons' and holes', whose masses depend strongly on the functional, and whose real carriers often hop as small polarons."}}, "run_times": {"this_property": ["r²SCAN+rVV10 single point with band energies, 5 runs (64 atoms, 18 k-points): from 9 s (bands at 51 k-points) to 73 s (bands at 320 k-points) on 16 vCPUs, summing to 3.2 min.", "BoltzTraP2, band interpolation and Boltzmann transport (64 atoms, 4 bands, 391 irreducible k-points): 3 s on 4 vCPUs (AMD EPYC).", "Together these used 52 vCPU-minutes."]}}